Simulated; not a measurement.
{"formula": "Zr5FeRu4", "space_group": "P4/mmm", "property": "altermagnetism and spin splitting", "method": {"name": "r²SCAN", "program": "dft", "known_error": "Its classing of a given order agreed with a second analysis for all 137 antiferromagnets in our tests, so it is as sure as the calculated order and structure."}, "notes": ["The remaining notes are on the crystal's structure and ground state.", "r²SCAN puts the magnetic metals Cr, Fe and Co too low in energy beside many of their compounds, so one that has been made can seem unstable, most of all where that element is among its competing phases.", "r²SCAN can give a metal moments that are too large, or that the real one lacks, and can choose the wrong order."], "structure": {"cell": {"a": 3.249, "c": 16.21}, "sites": [["Zr", "1a", 0, 0, 0], ["Zr", "2g", 0, 0, 0.2021], ["Zr", "2g", 0, 0, 0.4037], ["Fe", "1d", 0.5, 0.5, 0.5], ["Ru", "2h", 0.5, 0.5, 0.1007], ["Ru", "2h", 0.5, 0.5, 0.3014]], "relaxed_in": "r²SCAN", "starting_structure": "a calculated one from the Alexandria database"}, "values": {"is_altermagnet": false, "largest_spin_moment_within_a_sphere_μB": 1.5}, "ground_state": {"method": "r²SCAN", "program": "dft", "energy_above_hull_meV_per_atom": 22, "magnetic_order": "antiferromagnetic"}, "notes_on_the_results": {"notes": ["In the calculated order, spins are parallel out to 14.53 Å, and opposed in all of the Fe–Fe pairs at 16.21 Å and in none at 16.25 Å. The real crystal's pattern can be another.", "It isn't an altermagnet, since a translation takes one spin's atoms to the other's, which makes the two spins' bands the same at every k-point. None of the orders that were searched is one."]}}